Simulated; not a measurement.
{"formula": "WAlSi", "space_group": "I4mm", "property": "relaxed structure and formation energy", "method": {"name": "r²SCAN", "program": "our DFT code", "known_error": "On alloys and other crystals with few anions or none in our tests, it missed measured formation enthalpies by 0.05 eV per atom and volumes by 1.5% on average. Its competing phases and elements may have used any of our builds. Put on one zero, their energies agreed within 0.13 meV per atom in nine of ten, but about one magnetic run in fifty ended in another state."}, "notes": ["A learned potential took the relaxation's first steps, and DFT finished it. No distortion of lower symmetry was looked for, except any that an order of spins or orbitals brings, so the crystal may be unstable against one.", "The values with spin–orbit coupling rest on a further run, with no atom moved. All the others leave it out. In our tests on six compounds, our DFT code and VASP differed by 0.01 eV per atom on average in the coupling's effect on the formation energy.", "The hull is built from a list of measured and predicted phases of these elements, in the same method. Most of those were relaxed by a learned potential and then loosely by DFT, which in a few left the potential's cell as it was.", "In our tests the cohesive energies of 22 transition metals missed by 0.4 eV per atom on average, and a compound carries its elements' errors in proportion.", "The states at the Fermi level are averaged over about 0.1 eV.", "The formation energy is relative to bcc W, fcc Al and diamond Si."], "structure": {"cell": {"a": 3.208, "c": 8.316}, "sites": [["W", "2a", 0, 0, 0], ["Al", "2a", 0, 0, 0.3234], ["Si", "2a", 0, 0, 0.6535]], "relaxed_in": "r²SCAN", "before_relaxation": {"source": "a calculated one from the Alexandria database", "space_group": "I4mm", "cell": {"a": 3.228, "c": 8.365}, "sites": [["W", "2a", 0, 0, 0], ["Al", "2a", 0, 0, 0.3233], ["Si", "2a", 0, 0, 0.6532]]}}, "values": {"formation_energy_eV_per_atom": -0.183, "energy_above_hull_meV_per_atom": 68, "cohesive_energy_eV_per_atom": 5.59, "band_gap_eV": 0.0, "states_at_fermi_level_per_eV_per_atom": 0.47, "unenhanced_sommerfeld_coefficient_mJ_per_K2_per_mol_of_atoms": 1.11, "density_g_per_cm3": 9.27, "volume_Å3_per_atom": 14.26, "magnetic_order": "none", "formation_energy_with_spin_orbit_eV_per_atom": -0.169, "band_gap_with_spin_orbit_eV": 0.0, "states_at_fermi_level_with_spin_orbit_per_eV_per_atom": 0.44, "dimensions_of_bonding": 3, "is_polar": true, "nearest_neighbours_Å": {"W–Si": 2.6, "Al–Si": 2.67}, "neighbours": {"W": "5 Si (4 at 2.60 and 1 at 2.88 Å), 5 Al (1 at 2.69 and 4 at 2.70 Å) and 4 W at 3.21 Å", "Al": "5 Si (4 at 2.67 and 1 at 2.75 Å) and 5 W (1 at 2.69 and 4 at 2.70 Å)", "Si": "5 W (4 at 2.60 and 1 at 2.88 Å) and 5 Al (4 at 2.67 and 1 at 2.75 Å)"}, "shortest_distances_of_other_pairs_Å": {"Al–Al": 3.21, "Si–Si": 3.21}, "lowest_mixture_of_other_formulas": [{"formula": "W3Al2Si4", "space_group": "C2", "share_of_atoms": 0.75, "formation_energy_eV_per_atom": -0.273, "structure_is_by_analogy": true}, {"formula": "W3Al8", "space_group": "C2/m", "share_of_atoms": 0.218, "formation_energy_eV_per_atom": -0.2, "structure_is_by_analogy": true}, {"formula": "W3Al", "space_group": "Pm-3n", "share_of_atoms": 0.032, "formation_energy_eV_per_atom": -0.082, "structure_is_by_analogy": true}], "energy_above_that_mixture_meV_per_atom": 67}, "notes_on_the_results": {"notes": ["The crystal lies 68 meV per atom above another structure of this formula, one built by analogy with a form of MoAlGe, in space group P3_212. That structure has a formation energy of −0.251 eV per atom and 14.2 Å³ per atom, and is listed with 9 atoms in its primitive cell. On its own mesh of k-points, that structure's gap is zero in r²SCAN.", "No lower state came from starting with parallel or opposed spins."]}, "run_times": {"relaxation_and_ground_state": ["The learned potential PET-MAD, first guess at the structure, which DFT may not use (3 atoms): 9 s on 4 vCPUs (AMD EPYC).", "Our DFT code, r²SCAN single point, 9 runs: from 5 s (3 atoms, 200 k-points, spin-polarised) to 13 s (6 atoms, 512 k-points, spin-polarised, light settings) on 4 vCPUs, summing to 69 s.", "Our DFT code, r²SCAN relaxation (3 atoms, 864 k-points, 6 steps): 7 s on 4 vCPUs (Intel Xeon).", "Our DFT code, r²SCAN relaxation (3 atoms, 5,400 k-points, 4 steps): 10 s on 16 vCPUs (Intel Xeon).", "Our DFT code, r²SCAN single point with band energies (3 atoms, 972 k-points, bands at 399 k-points): 7 s on 4 vCPUs (Intel Xeon).", "Our DFT code, r²SCAN single point with density of states (3 atoms, 4,000 k-points): 17 s on 4 vCPUs (Intel Xeon).", "Our DFT code, r²SCAN+SOC single point with density of states (3 atoms, 4,000 k-points): 23 s on 16 vCPUs (Intel Xeon).", "Together these used 16 vCPU-minutes."]}}